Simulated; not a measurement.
{"formula": "Sr2CaPd4Bi3", "space_group": "P-4m2", "property": "orbital make-up of the electronic states", "method": {"name": "r²SCAN+rVV10, with Löwdin's projections of the states", "program": "our DFT code", "known_error": "In our tests on 61 crystals, our DFT code and VASP agreed within 0.05 eV on a centre and 1 point on a share nine times in ten, but another choice of orbitals often changes a share by 10 to 60% of itself, and typically moves a centre by 0.1 eV, or by 0.3 for an early metal's d and 0.7 for a metal's p."}, "notes": ["Our DFT code projects the states on free atoms' orbitals, made orthogonal by Löwdin's method, and our own script averages over energy, so counts and shares are approximate.", "A shell's centre is the mean energy of the middle 80% of its filled states, over all its element's atoms, and its marks are the means around their 10% and 90% points. Its count includes its share of the bonds, so a formally empty shell has one too.", "Energies are from the Fermi level, and states are counted down to −12 eV, or −17 for Bi 6s and Bi 6p. A shell may have gaps between its marks, so its centre is a mean and needn't be a level. Weight in a distant band can pull a mark far out, and the centre too.", "Densities of states are of both spins, and are converged to about 5%, except beside narrow peaks and in dips. Those at the Fermi level are averaged over about 0.1 eV, so beside a steep edge they take in its tail.", "The rest of the states lies in shells that aren't named, such as most elements' outer s, or in no orbital, as between the atoms. Most metals' empty p shells aren't projected on, so their neighbours' counts and shares take in part of that weight.", "The empty d shells of Sr and Ca are projected on for the shares, and not for the counts.", "The d shells of Sr and Ca are wide enough to take in part of the neighbours' states, so their weight at the Fermi level can be too high.", "These states are calculated without spin–orbit coupling, which would split Bi 6p."], "structure": {"cell": {"a": 4.707, "c": 11.372}, "sites": [["Sr", "2g", 0, 0.5, 0.276], ["Ca", "1a", 0, 0, 0], ["Pd", "1c", 0.5, 0.5, 0.5], ["Pd", "1d", 0, 0, 0.5], ["Pd", "2g", 0, 0.5, 0.8608], ["Bi", "1b", 0.5, 0.5, 0], ["Bi", "2g", 0, 0.5, 0.6261]], "relaxed_in": "r²SCAN+rVV10", "starting_structure": "a calculated one from the Alexandria database"}, "values": {"filled_shells": {"Pd 4d": {"electrons_per_atom": 9.5, "centre_eV": -2.97, "lower_mark_eV": -4.1, "upper_mark_eV": -1.7}, "Bi 6s": {"electrons_per_atom": 1.7, "centre_eV": -11.34, "lower_mark_eV": -11.7, "upper_mark_eV": -6.7}, "Bi 6p": {"electrons_per_atom": 3.9, "centre_eV": -2.93, "lower_mark_eV": -4.8, "upper_mark_eV": -0.5}}, "states_at_the_fermi_level_per_eV_per_atom": 0.45, "mean_states_per_eV_per_atom_in_ranges_from_the_fermi_level": {"−1.5 to 0 eV": 0.55, "−0.3 to 0 eV": 0.47, "0 to 0.3 eV": 0.41, "0 to 1.5 eV": 0.36}, "shares_at_the_fermi_level_percent": {"Bi 6p": 36, "Pd 4d": 26, "Sr 4d": 17, "Ca 3d": 5, "Bi 6s": 3, "the rest": 13}, "states_at_the_fermi_level_per_eV_per_atom_of_its_element": {"Sr 4d": 0.38, "Ca 3d": 0.22, "Pd 4d": 0.29, "Bi 6s": 0.044, "Bi 6p": 0.54}}, "ground_state": {"method": "r²SCAN+rVV10", "program": "our DFT code", "energy_above_hull_meV_per_atom": 57, "magnetic_order": "none"}, "notes_on_the_results": {"notes": ["Within 1.5 eV of the Fermi level the density of states, per eV and atom and averaged over about 0.1 eV, is highest (0.69) at −0.90 eV. Within 1.5 eV of the Fermi level it is lowest (0.29) at +0.60 eV."]}, "run_times": {"this_property": ["Our DFT code, r²SCAN+rVV10 single point with density of states, 2 runs (10 atoms, 192 k-points, 1,176-point k-mesh for the density of states): 47 s each on 16 vCPUs (AMD EPYC).", "Of these, the runs added for the analysis of the shells (methods run: r²SCAN+rVV10) used 13 vCPU-minutes.", "Of these, the runs added for the analysis of the Fermi level (methods run: r²SCAN+rVV10) used 13 vCPU-minutes.", "A calculation may also rest on runs that weren't added for it."]}}